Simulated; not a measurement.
{"formula": "La2Cu2P3", "space_group": "C2/m", "property": "surface energy and work function", "of": {"face": "(1 0 -1)", "termination": "CuP, with La at 0.55 Å beneath it as cut"}, "method": {"name": "r²SCAN on a slab", "program": "dft", "known_error": "In our r²SCAN tests, work functions were 0.2 eV too low on average and up to 0.7 (37 faces of 16 crystals), and five elements' mean surface energies within 21% of measurement; compounds' are untested."}, "notes": ["The surface stress is rough: in our test on one face of a metal, it went from 0.8 to 1.9 N/m with the mesh and the thickness.", "The cut breaks 11.8 La–P (2.91 to 3.21 Å), 7.9 La–Cu (3.31 Å), 3.9 Cu–P (2.36 Å), 3.9 La–La (3.76 Å), 2.0 Cu–Cu (2.65 Å) and 2.0 P–P (2.24 Å) bonds per nm², for the two new faces together.", "The slab is bare and stoichiometric. A learned potential (PET-OMat) chose its cut and starting positions, from which r²SCAN relaxed it. A reconstruction may have been missed, and no other thickness was tried."], "caution": "The crystal's structure or ground state is in some doubt; see the notes after the results.", "values": {"surface_energy_J_per_m2": 0.7, "work_function_eV": 4.16, "tensile_surface_stress_averaged_over_directions_N_per_m": 1.3, "outer_atoms_move_out_from_slab_middle_A": {"Cu": -0.33, "P": -0.23}}, "structure": {"cell": {"a": 15.296, "b": 4.099, "c": 11.359, "beta": 126.9}, "sites": [["La", "4i", 0.1057, 0, 0.4368], ["La", "4i", 0.2389, 0, 0.8428], ["Cu", "4i", 0.084, 0, 0.1416], ["Cu", "4i", 0.4544, 0, 0.1777], ["P", "4i", 0.105, 0, 0.9517], ["P", "4i", 0.3503, 0, 0.7064], ["P", "4i", 0.4308, 0, 0.3794]], "relaxed_in": "r²SCAN", "starting_structure": "a calculated one from the Alexandria database", "slab": {"atoms": 28, "thickness_A": 11.2, "surface_cell": {"a": 4.1, "b": 12.42, "gamma": 90.0}}}, "ground_state": {"method": "r²SCAN", "program": "dft", "energy_above_hull_meV_per_atom": 19, "magnetic_order": "none"}, "notes_on_the_results": {"notes": ["The remaining notes are on the crystal's structure and ground state.", "The ground state's bands, in r²SCAN, touch or overlap only slightly, and that functional can close a real gap."]}, "run_times": {"this_property": ["The learned potential PET-OMat, first guess at the structure, which DFT may not use (14 atoms): 8 s on 4 vCPUs (Intel Xeon).", "The learned potential PET-OMat, screening and relaxations of candidate slabs, 3 runs (at most 112 atoms): from 30 s (1 face) to 5.0 min (14 faces) on 16 vCPUs, summing to 6.1 min.", "r²SCAN relaxation in a fixed cell, 3 runs (cell with vacuum): from 30 s (28 atoms, 45 k-points, 5 steps) to 61 s (70 atoms, 12 k-points, 6 steps) on 16 vCPUs (AMD EPYC), summing to 2.1 min.", "r²SCAN single point, 6 runs: from 32 s (28 atoms, 70 k-points, cell with vacuum) to 2.6 min (14 atoms, 800 k-points) on 16 vCPUs, summing to 8.7 min.", "Together these used 4.5 vCPU-hours.", "These runs were for 3 cuts of its faces together."]}}